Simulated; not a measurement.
{"material": "rutile TiO₂ with 4 V for Ti and 1 Ti vacancy in 12 formula units, in the lowest arrangement found, stress-free", "wanted": "its energy against competing phases", "series": ["rutile TiO₂ with 4 M for Ti and 1 Ti vacancy in 12 formula units, in the lowest arrangement found, stress-free: M changes", "rutile TiO₂ with n times 4 V for Ti and 1 Ti vacancy, in the lowest arrangement found, stress-free: the share changes"], "method": "Plane-wave PAW DFT in VASP 6.6.1 (a patched build, r10 and r13), at 0 K and without spin, in a neutral periodic cell, Ti₇V₄O₂₄. It has a cutoff of 600 eV, mostly the GW potentials, a correction for Pulay stress, and 8 k-points, moved a quarter of a step off Γ. The learned potential PET-MAD relaxed all 174 distinct arrangements of the added and missing atoms. It then searched for distortions from 222 shaken starts, and PBEsol relaxed its lowest 6 minima and went on from the lowest. The arrangements had two searches, of which the second and longer favoured symmetric ones, and replaced the first only if PBEsol put it 3 meV per formula unit lower. As the cell repeats, its added V atoms form endless sheets of sites under 4.7 Å apart. Each functional relaxed the atoms and the lattice itself, and went on downhill wherever a vibration at Γ was unstable, alone or with a strain, whose stiffness was taken from the learned potential. So only distortions with this cell's period were tried. PBEsol then relaxed the cell again from each minimum of a later search that had been lower, though by under 3 meV per formula unit. Its lowest may have another arrangement of the atoms, and the other functionals went on from that one. In r²SCAN+rVV10 the earlier arrangement stayed lower, and was kept. Since the functionals then had different forms of the rutile cell, r²SCAN+rVV10, PBEsol and the LDA each relaxed another functional's form too. That gave no minimum of this phase over 0.5 meV per formula unit below the one that each functional already had, which may be such a form itself. Each other phase has its own search and relaxations, in a cell and on a k-mesh of its own. The α-PbO₂-type cell had no test of its vibrations in DFT. HSE06's energies are for the r²SCAN+rVV10 structures, as PBEsol's on a fine k-mesh plus the hybrid's change from it on a coarse one. For the rutile cell it has the lower of two: on the form that r²SCAN+rVV10 kept, and on that functional's relaxation of the one that PBEsol had chosen.", "definitions": "A formula unit is that of the undoped host, TiO₂, with its share of any added or missing atoms. Energies have no zero-point or thermal part, and no surfaces. A cell's framework is the bonds of the cations on Ti's sites, up to 1.3 times each one's mean length. The cell counts as its phase while it keeps most of the ideal framework's bonds, gains few others, and keeps roughly its shape, so it may be tilted, distorted, or rebuilt around a dopant. Coordinations are Hoppe's effective ones.", "known_errors": ["Against measurements, where the first method is judged by marks that were set beforehand.", "The enthalpy from undoped rutile to anatase, brookite and α-PbO₂-type TiO₂, in r²SCAN+rVV10, PBEsol, the LDA and HSE06: 3 changes are off by 169%, 287%, 240% and 305% of their mean size (mark 50%); the sign is right in 0, 0, 0 and 0 of 3 (mark 100%). That misses.", "Every method here puts undoped anatase, brookite and α-PbO₂-type TiO₂ below rutile, though all three are measured to lie above it.", "In four cases, finer k-meshes moved these energies by up to 1.5 meV per formula unit (6% of that difference), and HSE06's by up to 4 meV (1% of that one).", "A doped cell is one arrangement, and not an average over them. So the arrangement, and the cell's shape, can decide the sign of a change, and of a trend with the share.", "The learned potential slightly favours polar forms. Of the first 135 cells that were searched again from another seed, two ended lower, by 1 and 4 meV per formula unit. "], "doubts": ["Some of these results are doubtful; see the notes after them."], "the anatase phase's energy over the rutile one's, in meV per formula unit": {"r²SCAN+rVV10": -0.5, "PBEsol": -49.1, "LDA": -24.8, "HSE06": -69.8, "methods_agree_on_the_sign": "too close to tell"}, "the α-PbO₂-type phase's energy over the rutile one's, in meV per formula unit": {"r²SCAN+rVV10": -15.2, "PBEsol": -10.2, "LDA": -20.6, "HSE06": 12.0, "methods_agree_on_the_sign": "no"}, "changes": {"from": "rutile TiO₂, stress-free", "the anatase phase's energy over the rutile one's, in meV per formula unit": {"r²SCAN+rVV10": 3.8, "PBEsol": 13.7, "LDA": 9.8, "HSE06": 21.5, "methods_agree_on_the_sign": "yes"}, "the α-PbO₂-type phase's energy over the rutile one's, in meV per formula unit": {"r²SCAN+rVV10": 11.4, "PBEsol": 12.2, "LDA": 7.9, "HSE06": 18.2, "methods_agree_on_the_sign": "yes"}}, "each_phase_in_r²SCAN+rVV10": {"rutile": {"space_group": "P1", "a_b_c_A": [4.575, 4.58, 2.913], "volume_per_formula_unit_A3": 30.51, "mean_bond_A_and_coordination": {"Ti": [1.942, 5.7], "V": [1.762, 3.9]}, "framework's_bonds": {"ideal": 66, "lost": 1, "new": 0}, "largest_shift_from_an_ideal_site_A": 0.35, "HSE06_gap_eV": 2.81}, "anatase": {"space_group": "P1", "a_b_c_A": [3.754, 3.776, 9.296], "volume_per_formula_unit_A3": 32.94, "mean_bond_A_and_coordination": {"Ti": [1.941, 5.9], "V": [1.762, 4.0]}, "framework's_bonds": {"ideal": 66, "lost": 0, "new": 0}, "largest_shift_from_an_ideal_site_A": 0.38, "HSE06_gap_eV": 3.25}, "α-PbO₂-type": {"space_group": "P1", "a_b_c_A": [4.493, 5.499, 4.847], "volume_per_formula_unit_A3": 29.93, "mean_bond_A_and_coordination": {"Ti": [1.935, 5.5], "V": [1.767, 4.1]}, "framework's_bonds": {"ideal": 66, "lost": 2, "new": 0}, "largest_shift_from_an_ideal_site_A": 0.37, "HSE06_gap_eV": 3.43}}, "notes_on_the_results": {"doubts": ["The rutile cell ends in another form in r²SCAN+rVV10 than in PBEsol and the LDA, so their values are for different structures, in which some distances differ by about 1.4 Å or more, even at one volume."]}, "run_times": ["a search with the learned potential PET-MAD, 3 runs (35 atoms): 263 to 349 s each on 16 vCPUs (AMD EPYC, Intel Xeon).", "a search with the learned potential PET-MAD, 3 runs (35 atoms): 331 to 660 s each on 32 vCPUs (AMD EPYC).", "PBEsol relaxation in VASP, 24 runs (35 atoms): 215 to 1,246 s each on 32 vCPUs (AMD EPYC, Intel Xeon).", "PBEsol forces on displaced atoms in VASP, 35 runs (35 atoms): 1,344 to 2,709 s each on 32 vCPUs (AMD EPYC, Intel Xeon).", "r²SCAN+rVV10 relaxation in VASP, 7 runs (35 atoms): 688 to 1,655 s each on 32 vCPUs (AMD EPYC, Intel Xeon).", "PBEsol permittivity and Born charges by perturbation theory in VASP, 4 runs (35 atoms): 989 to 2,924 s each on 32 vCPUs (AMD EPYC, Intel Xeon).", "r²SCAN+rVV10 forces on displaced atoms in VASP, 23 runs (35 atoms): 728 to 2,639 s each on 32 vCPUs (AMD EPYC, Intel Xeon).", "LDA relaxation in VASP, 5 runs (35 atoms): 261 to 552 s each on 32 vCPUs (AMD EPYC, Intel Xeon).", "LDA forces on displaced atoms in VASP, 15 runs (35 atoms): 244 to 1,846 s each on 32 vCPUs (AMD EPYC, Intel Xeon).", "r²SCAN+rVV10 relaxation under constant forces in VASP, 4 runs (35 atoms): 970 to 1,430 s each on 32 vCPUs (AMD EPYC, Intel Xeon).", "PBEsol relaxation under constant forces in VASP, 4 runs (35 atoms): 394 to 581 s each on 32 vCPUs (AMD EPYC, Intel Xeon).", "LDA permittivity and Born charges by perturbation theory in VASP, 2 runs (35 atoms): 936 to 2,282 s each on 32 vCPUs (AMD EPYC, Intel Xeon).", "LDA relaxation under constant forces in VASP, 4 runs (35 atoms): 245 to 471 s each on 32 vCPUs (AMD EPYC, Intel Xeon).", "r²SCAN+rVV10 levels on a fine mesh in VASP (35 atoms): 828 s on 32 vCPUs (AMD EPYC).", "PBEsol levels on a fine mesh in VASP, 5 runs (35 atoms): 385 to 600 s each on 32 vCPUs (AMD EPYC, Intel Xeon).", "LDA levels on a fine mesh in VASP (35 atoms): 470 s on 32 vCPUs (Intel Xeon).", "HSE06 single point in VASP, 4 runs (35 atoms): 796 to 1,952 s each on 32 vCPUs (AMD EPYC, Intel Xeon).", "dielectric-dependent hybrid single point in VASP (35 atoms): 1,182 s on 32 vCPUs (Intel Xeon)."]}